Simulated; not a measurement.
{"formula": "NbMnCoAl", "space_group": "F-43m", "property": "relaxed structure and formation energy", "method": {"name": "r²SCAN", "program": "dft", "known_error": "On alloys and other crystals with few anions or none in our tests, it missed measured formation enthalpies by 0.05 eV per atom and volumes by 1.5% on average. Its competing phases and elements may have used any of our builds. Put on one zero, their energies agreed within 0.13 meV per atom in nine of ten, but about one magnetic run in fifty ended in another state."}, "notes": ["A learned potential took the relaxation's first steps, and DFT finished it. No distortion of lower symmetry was looked for, except any that an order of spins or orbitals brings, so the crystal may be unstable against one.", "The hull is built from a list of measured and predicted phases of these elements, in the same method. Most of those were relaxed by a learned potential and then loosely by DFT, which in a few left the potential's cell as it was.", "In our tests the cohesive energies of 22 transition metals missed by 0.4 eV per atom on average, and a compound carries its elements' errors in proportion.", "Our list of phases has no other structure of this formula, so none was compared.", "r²SCAN puts the magnetic metals Cr, Fe and Co too low in energy beside many of their compounds, so one that has been made can seem unstable, most of all where that element is among its competing phases. In our tests, the formation energies of CoSb, Co₂P, Zr₂Co, HfCo₂, FeGe, FeSi and Cr₃Si lay about 0.1 to 0.2 eV per atom above measured ones, but those of Pt's alloys with Cr or Fe (CrPt₃, FePt, FePt₃ and Fe₃Pt) lay about as far below.", "In an intermetallic compound, boride, carbide or silicide of a transition metal, the gap in r²SCAN can be too wide as well as too narrow."], "caution": "Some of these results are doubtful; see the notes after them.", "values": {"formation_energy_eV_per_atom": -0.25, "energy_above_hull_meV_per_atom": 108, "cohesive_energy_eV_per_atom": 4.74, "band_gap_eV": 0.43, "gap_is_direct": false, "least_direct_gap_eV": 0.44, "density_g_per_cm3": 7.53, "volume_Å3_per_atom": 12.89, "magnetic_order": "none", "list_of_orders": [{"order": "spins opposed in 1/3 of the Co–Mn pairs at 3.05 Å (2.6 μB on Mn and 1.5 μB on Co)", "energy_meV_per_magnetic_atom": -37}, {"order": "parallel spins (3.3 μB on Mn and 1.7 μB on Co)", "energy_meV_per_magnetic_atom": 0}, {"order": "Co opposed to Mn (spins opposed in all of the Co–Mn pairs at 3.05 Å) (0.9 μB on Mn and 0.9 μB on Co)", "energy_meV_per_magnetic_atom": 33}, {"order": "spins opposed in half of the Co–Mn pairs at 3.05 Å (2.8 μB on Mn and 1.5 μB on Co)", "energy_meV_per_magnetic_atom": 41}], "dimensions_of_bonding": 3, "is_polar": false, "nearest_neighbours_Å": {"Mn–Al": 2.56, "Nb–Co": 2.56, "Nb–Mn": 2.56}, "neighbours": {"Nb": "4 Mn at 2.56 Å, 4 Co at 2.56 Å and 6 Al at 2.95 Å", "Mn": "4 Nb at 2.56 Å, 4 Al at 2.56 Å and 6 Co at 2.95 Å", "Co": "4 Nb at 2.56 Å, 4 Al at 2.56 Å and 6 Mn at 2.95 Å", "Al": "4 Mn at 2.56 Å, 4 Co at 2.56 Å and 6 Nb at 2.95 Å"}, "lowest_mixture_of_other_formulas": [{"formula": "Mn2Co", "space_group": "I4/mmm", "share_of_atoms": 0.375, "formation_energy_eV_per_atom": -0.227, "structure_is_from": "our own calculations"}, {"formula": "Nb2CoAl3", "space_group": "P6_3/mmc", "share_of_atoms": 0.321, "formation_energy_eV_per_atom": -0.472, "structure_is_by_analogy": true}, {"formula": "Nb2Al", "space_group": "P4_2/mnm", "share_of_atoms": 0.161, "formation_energy_eV_per_atom": -0.349, "structure_is_from": "the Materials Project"}, {"formula": "Co2NbAl", "space_group": "Fm-3m", "share_of_atoms": 0.143, "formation_energy_eV_per_atom": -0.458, "structure_is_from": "the Materials Project"}], "energy_above_that_mixture_meV_per_atom": 108}, "structure": {"cell": {"a": 5.909}, "sites": [["Nb", "4a", 0, 0, 0], ["Mn", "4c", 0.25, 0.25, 0.25], ["Co", "4d", 0.75, 0.75, 0.75], ["Al", "4b", 0.5, 0.5, 0.5]], "relaxed_in": "r²SCAN", "before_relaxation": {"source": "a calculated one from the Open Quantum Materials Database", "space_group": "F-43m", "cell": {"a": 5.939}, "sites": [["Nb", "4a", 0, 0, 0], ["Mn", "4c", 0.25, 0.25, 0.25], ["Co", "4d", 0.75, 0.75, 0.75], ["Al", "4b", 0.5, 0.5, 0.5]]}}, "notes_on_the_results": {"notes": ["With a gap as narrow as this crystal's, r²SCAN can put the wrong valley lowest, as it does in Ge.", "The formation energy is relative to bcc Nb, antiferromagnetic δ-Mn (lower in r²SCAN than its usual form), ferromagnetic fcc Co (lower in r²SCAN than its usual form) and fcc Al.", "This is the lowest state found from seven collinear starts. The list's distances and energies, per Mn or Co atom, are from rougher runs with fewer k-points, on the structure relaxed from parallel spins. With the two compared states relaxed and with the full k-points, this state lies 93 meV per Mn or Co atom below parallel spins. The list leaves out further states, from +106 up.", "The band gap is indirect, from Γ to X. The least direct gap lies at X."]}, "run_times": {"relaxation_and_ground_state": ["The learned potential PET-OMat, first guess at the structure, which DFT may not use (4 atoms): 11 s on 4 vCPUs (AMD EPYC).", "r²SCAN single point, 2 runs (4 atoms, spin-polarised): 10 s (6×6×6 k-mesh) and 11 s (8×8×8 k-mesh, light settings) on 4 vCPUs (AMD EPYC).", "r²SCAN relaxation, 4 runs (4 atoms, 9×9×9 k-mesh): from 12 s to 16 s (both of those: spin-polarised, 6 steps) on 4 vCPUs (AMD EPYC), summing to 57 s.", "r²SCAN relaxation, 3 runs (spin-polarised): from 12 s (4 atoms, 16×16×16 k-mesh, 5 steps) to 14 s (8 atoms, 360 k-points, 6 steps) on 16 vCPUs (AMD EPYC), summing to 39 s.", "r²SCAN single point, 9 runs: from 4 s (4 atoms, 8×8×8 k-mesh, light settings) to 39 s (8 atoms, 256 k-points, spin-polarised, light settings) on 4 vCPUs (AMD EPYC), summing to 1.9 min.", "r²SCAN single point with band energies, 3 runs (4 atoms, 432 k-points): from 5 s (bands at 12 k-points) to 7 s (bands at 97 k-points) on 4 vCPUs (AMD EPYC), summing to 17 s.", "Together these used 25 vCPU-minutes."]}}